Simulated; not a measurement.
{"formula": "Na3Ag3MnCl8", "space_group": "R-3m", "property": "refractive index and optical absorption", "method": {"name": "r²SCAN+U by independent particles, moved to HSE06's gap, without excitons, local fields, phonons or spin–orbit coupling", "program": "dft", "known_error": "We have no test on magnets, and in our tests on 54 other crystals with direct gaps over 1.2 eV, it missed the refractive index measured below the gap by 3% on average."}, "notes": ["In a magnet one shift for all transitions is crude, and those within an ion's own shell, which colour many such crystals, are missing.", "The onsets share the error of HSE06's gap. We have no test on such salts of divalent manganese, and in our tests on ten ionic halides without moments, to which it gave 4 to 6 eV, HSE06 was 1.1 to 2.6 eV narrower than the measured band gap.", "The remaining notes are on the crystal's structure and ground state.", "In our tests on five chlorides and bromides, the gap in r²SCAN with a U was up to 1.5 eV too narrow.", "r²SCAN+U can choose the wrong magnetic order, or give one to a crystal that really has none."], "caution": "The crystal's structure or ground state is in some doubt; see the notes after the results.", "structure": {"cell": {"a": 7.855, "c": 19.307}, "sites": [["Na", "9d", 0.5, 0, 0.5], ["Ag", "9e", 0.5, 0, 0], ["Mn", "3a", 0, 0, 0], ["Cl", "6c", 0, 0, 0.2506], ["Cl", "18h", 0.1542, 0.8458, 0.0766]], "relaxed_in": "r²SCAN+U (U = 1.7 eV on Mn)", "starting_structure": "a calculated one from the Alexandria database"}, "values": {"refractive_index_at_long_wavelengths": 1.76, "electronic_permittivity": 3.11, "refractive_index_at_589_nm": 1.79, "refractive_index_at_589_nm_by_polarisation": {"across c": 1.8, "along c": 1.78}, "birefringence_at_long_wavelengths": 0.019, "birefringence_at_589_nm": 0.021, "abbe_number": 40, "onset_of_direct_absorption_at_1_per_μm_eV": 5.11, "onset_above_band_gap_eV": 0.83, "onset_of_direct_absorption_at_10_per_μm_eV": 6.09, "direct_absorption_at_589_nm_per_μm": 0, "efficiency_of_an_ideal_solar_cell_0.5_μm_thick_by_direct_absorption_percent": 0.0}, "ground_state": {"method": "r²SCAN+U", "program": "dft", "energy_above_hull_meV_per_atom": 8, "magnetic_order": "antiferromagnetic", "kind_of_order_is_decided_in_this_method": false}, "notes_on_the_results": {"notes": ["Every transition is moved up by 0.93 eV, which makes the least direct gap 4.29 eV, as in HSE06. That is also its band gap, to within 0.02 eV.", "The transition across r²SCAN+U's least direct gap is forbidden or nearly so: its Kane energy 2|p|²/m is under 0.01 eV. The first transition at that point whose mean Kane energy is 1 eV or more lies 1.59 eV higher.", "Direct absorption that is under 1 per μm, but can still matter in a thick piece, begins at the least direct gap of 4.29 eV.", "Some polarisation reaches 1 per μm at 5.06 eV, and at 5.21 eV all of them do, a spread of 0.15 eV. By axis, it is first reached at 5.06 eV across c and 5.21 eV along c.", "Up to 11 eV, the mean ε₂, smoothed by 0.1 eV, has a peak of 4.8 at 8.3 eV.", "The remaining notes are on the crystal's structure and ground state.", "The magnetic order is undecided, since the lowest states are too close to rank with confidence. The spins lie 7.9 Å or more apart and hardly couple, so they would be paramagnetic at all but the lowest temperatures."]}, "run_times": {"this_property": ["HSE06 single point with band energies (30 atoms, 8 k-points, bands at 4 k-points, spin-polarised): 1.8 min on 16 vCPUs (Intel Xeon).", "r²SCAN+U single point with independent-particle optics (30 atoms, 64 k-points, 293 bands, k·p interpolation between the k-points, spin-polarised): 4.6 min on 16 vCPUs (Intel Xeon).", "r²SCAN+U single point with independent-particle optics (30 atoms, 64 k-points, 1 k-point for the optics, 68 empty bands, spin-polarised): 43 s on 16 vCPUs (AMD EPYC).", "Together these used 1.9 vCPU-hours."]}}